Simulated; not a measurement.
{"formula": "TlNpH2Br8", "space_group": "P-1", "property": "refractive index and optical absorption", "method": {"name": "r²SCAN+rVV10 by independent particles, moved to HSE06's gap, without excitons, local fields, phonons or spin–orbit coupling", "program": "dft", "known_error": "We have no test on magnets, and in our tests on 54 other crystals with direct gaps over 1.2 eV, it missed the refractive index measured below the gap by 3% on average."}, "notes": ["Spin–orbit coupling, which is left out, splits a partly filled f shell, and may change the gap and this spectrum markedly.", "The onsets share the error of HSE06's gap. We have no test on such magnets, and in our tests on four magnetic dioxides of actinides HSE06 missed the measured gap by 0.3 eV on average.", "The remaining notes are on the crystal's structure and ground state.", "A partly filled 5f shell has several states in r²SCAN, and a calculation can end in one that is up to 0.1 eV per atom above the lowest, with another gap and another ranking of the magnetic orders.", "The ground state's moments on neptunium are the spins alone, without the orbital moments that spin–orbit coupling brings. The real moments on neptunium, and their order, may be quite different, or they may vanish.", "r²SCAN puts the filled 5f levels of neptunium too high and the empty ones too low, so the real gap may be much wider than r²SCAN's, as it was by 1.5 to 2 eV in our tests of three dioxides.", "With spin–orbit coupling a gap in r²SCAN+rVV10 is usually too narrow, so it needn't be nearer the real one than the gap without.", "r²SCAN+rVV10 can choose the wrong magnetic order, or give one to a crystal that really has none."], "caution": "The crystal's structure or ground state is in some doubt; see the notes after the results.", "structure": {"cell": {"a": 6.671, "b": 7.2, "c": 9.08, "alpha": 106.38, "beta": 86.58, "gamma": 115.2}, "sites": [["Tl", "1a", 0, 0, 0], ["Np", "1b", 0, 0, 0.5], ["H", "2i", 0.4523, 0.5558, 0.7783], ["Br", "2i", 0.0985, 0.7769, 0.2382], ["Br", "2i", 0.0244, 0.74, 0.6527], ["Br", "2i", 0.433, 0.2583, 0.5706], ["Br", "2i", 0.4513, 0.7138, 0.9184]], "relaxed_in": "r²SCAN+rVV10", "starting_structure": "a calculated one from the Alexandria database"}, "values": {"refractive_index_at_long_wavelengths": 2.07, "electronic_permittivity": 4.26, "refractive_index_at_589_nm": 2.34, "refractive_index_at_589_nm_by_polarisation": {"at 34° from b": 2.25, "at 47° from a": 2.35, "at 57° from a": 2.47}, "birefringence_at_long_wavelengths": 0.132, "birefringence_at_589_nm": 0.22, "abbe_number": null, "onset_of_direct_absorption_at_1_per_μm_eV": 1.77, "onset_above_band_gap_eV": 0.06, "onset_of_direct_absorption_at_10_per_μm_eV": 2.34, "direct_absorption_at_589_nm_per_μm": 9.8, "efficiency_of_an_ideal_solar_cell_0.5_μm_thick_by_direct_absorption_percent": 25.2}, "ground_state": {"method": "r²SCAN+rVV10", "program": "dft", "energy_above_hull_meV_per_atom": 45, "magnetic_order": "antiferromagnetic"}, "notes_on_the_results": {"notes": ["Every transition is moved up by 0.74 eV, which makes the least direct gap 1.73 eV, as in HSE06. The band gap in HSE06 is 1.70 eV, and without phonons nothing is absorbed between the two.", "The transition across r²SCAN+rVV10's least direct gap is forbidden or nearly so: its Kane energy 2|p|²/m is under 0.01 eV. No transition at that point up to 3.0 eV higher has a mean Kane energy of 1 eV.", "Some polarisation reaches 1 per μm at 1.75 eV, and at 1.99 eV all of them do, a spread of 0.25 eV. The first polarisation lies at 24° from b and the last at 50° from b, 58° apart.", "Up to 9 eV, the mean ε₂, smoothed by 0.1 eV, has peaks of 1.9 at 2.4 eV, 1.9 at 3.3 eV, 2.5 at 4.6 eV and 4.3 at 7.0 eV.", "Light of 589 nm lies above the direct gap, so the index there is the real part of a complex one, which we haven't tested and which can change fast with the wavelength. The mean index doesn't rise from 656 nm to 486, where it is 2.38 and 2.13, so it has no Abbe number.", "Sunlight (AM1.5G) offers 22.4 mA/cm² above the band gap of 1.70 eV, of which a film 500 nm thick on a mirror, with no reflection at its front, absorbs 19.6. With only the radiative loss of a perfect absorber with that gap, a film's efficiency would be 25.2%.", "In a magnet one shift for all transitions is crude, and those within an ion's own shell, which colour many such crystals, are missing. Local fields would lower the index and the absorption most for light polarised perpendicular to its chains. With Tl and Np, spin–orbit coupling could lower the edge by anything from almost nothing to about 1.2 eV, and no value from this spectrum is corrected for that. If p, d or f levels of Tl and Np form a band edge, spin–orbit coupling mixes them, which can brighten a weak or forbidden transition, though not one that parity forbids, and can shrink the spread between polarisations. r²SCAN+rVV10 misplaces the f levels of Np, so the transitions from or to them are unreliable.", "The remaining notes are on the crystal's structure and ground state.", "The crystal's relaxation moved far from the starting structure."]}, "run_times": {"this_property": ["HSE06 single point with band energies, 2 runs (24 atoms, 12 k-points, bands at 6 k-points, spin-polarised): 18 to 31 min each on 32 vCPUs (Intel Xeon).", "PBEsol+U single point, 2 runs (24 atoms, 6 k-points, spin-polarised): 27 s to 5.5 min each on 4 vCPUs (Intel Xeon).", "PBEsol+U search for the lowest filling of the orbitals (24 atoms, 6 k-points, spin-polarised, light settings): 12 min on 4 vCPUs (Intel Xeon).", "r²SCAN+rVV10 single point with independent-particle optics, 2 runs (24 atoms, 60 k-points, spin-polarised): 3.2 min (1 k-point for the optics, 63 empty bands) and 56 min (155 empty bands, k·p interpolation between the k-points) on 16 vCPUs (Intel Xeon).", "Together these used 44 vCPU-hours."]}}